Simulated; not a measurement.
{"formula": "Dy5Si3C", "space_group": "P6_3/mcm", "property": "electron–phonon coupling and superconductivity", "method": {"name": "An attempt at harmonic phonons and their coupling to the electrons by linear response in r²SCAN, without spin–orbit coupling", "program": "our DFT code", "known_error": "In our tests, several metals that have been made had an imaginary phonon in PBEsol, and of the 48 that didn't, three had one in r²SCAN."}, "notes": ["The remaining notes are on the crystal's structure and ground state.", "Dy is calculated as trivalent, with its 4f electrons held in the core, so their moment and levels are left out. Its PAW file is pslibrary's, regenerated with an added f projector that was set by agreement with VASP."], "structure": {"cell": {"a": 8.423, "c": 6.446}, "sites": [["Dy", "4d", "1/3", "2/3", 0], ["Dy", "6g", 0.2217, 0, 0.25], ["Si", "6g", 0.5891, 0, 0.25], ["C", "2b", 0, 0, 0]], "relaxed_in": "r²SCAN", "starting_structure": "a calculated one from the Materials Project"}, "values": {"electron_phonon_coupling_lambda": null, "superconducting_temperature_without_4f_moments_K": null}, "ground_state": {"method": "r²SCAN", "program": "our DFT code", "energy_above_hull_meV_per_atom": 45, "magnetic_order_without_4f_moments": "none"}, "notes_on_the_results": {"notes": ["No value is given. In r²SCAN it has an imaginary harmonic phonon, of 5.5i meV at q = (0.5, 0, 0) in the reciprocal axes of the cell that is given. The crystal may distort, or be held by its atoms' own motion, or the functional may be wrong. In that phonon, Si has 60% of the atoms' mean square displacement and Dy 39%. That displacement is 66% along c and 34% in the plane of a and b. Of the mean square motion between Si and its nearest neighbours (Dy), nearly all is across the bonds."]}, "run_times": {"this_property": ["Our DFT code, r²SCAN single point (18 atoms, 36 k-points): 9 s on 4 vCPUs (Intel Xeon).", "Our DFT code, r²SCAN single point (18 atoms, 288 k-points): 12 s on 16 vCPUs (Intel Xeon).", "Our DFT code, r²SCAN relaxation (18 atoms, 150 k-points, 2 steps): 11 s on 16 vCPUs (Intel Xeon).", "Our DFT code, r²SCAN DFPT electron–phonon coupling with its ground state, Boltzmann resistivity and Eliashberg equations, stopped early after an imaginary phonon (18 atoms, 6×6×6 k-mesh, 2×2×2 q-mesh): 6.2 min on 60 vCPUs (Intel Xeon).", "Together these used 6.3 vCPU-hours."]}}